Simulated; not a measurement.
{"formula": "Tl3CaMn2Cl9", "space_group": "P-3m1", "property": "relaxed structure and formation energy", "method": {"name": "r²SCAN+U+rVV10 (U = 1.7 eV on Mn)", "program": "our DFT code", "known_error": "On oxides and halides with a U in our tests, it missed measured formation enthalpies by 0.03 eV per atom and volumes by 2% on average. Its competing phases and elements may have used any of our builds. Put on one zero, their energies agreed within 0.13 meV per atom in nine of ten, but about one magnetic run in fifty ended in another state."}, "notes": ["A learned potential took the relaxation's first steps, and DFT finished it. No distortion of lower symmetry was looked for, except any that an order of spins or orbitals brings, so the crystal may be unstable against one.", "The values with spin–orbit coupling rest on a further run, with no atom moved and the spins started along c. All the others leave it out. In our tests on six compounds, our DFT code and VASP differed by 0.01 eV per atom on average in the coupling's effect on the formation energy.", "The hull is built from a list of measured and predicted phases of these elements, in the same method. Most of those were relaxed by a learned potential and then loosely by DFT, which in a few left the potential's cell as it was.", "The energies of the metals with a U, and of O₂, F₂ and Cl₂, each have a shift that is fitted to measured formation enthalpies.", "A label such as Tl1 counts that element's sites, in the structure's order.", "The formation energy is relative to hcp Tl, fcc Ca, Mn's fitted energy and Cl₂'s fitted energy.", "Our list of phases has no other structure of this formula, so none was compared.", "In our tests on five chlorides and bromides, the gap in r²SCAN with a U was up to 1.5 eV too narrow.", "With spin–orbit coupling a gap in r²SCAN+U+rVV10 is usually too narrow, so it needn't be nearer the real one than the gap without.", "r²SCAN+U+rVV10 can choose the wrong magnetic order, or give one to a crystal that really has none."], "caution": "Some of these results are doubtful; see the notes after them.", "values": {"formation_energy_eV_per_atom": -1.664, "energy_above_hull_meV_per_atom": 31, "band_gap_eV": 4.01, "gap_is_direct": false, "least_direct_gap_eV": 4.05, "density_g_per_cm3": 4.53, "volume_Å3_per_atom": 26.44, "magnetic_order": "antiferromagnetic", "kind_of_order_is_decided_in_this_method": true, "net_moment_μB_per_formula_unit": 0.0, "formation_energy_with_spin_orbit_eV_per_atom": -1.624, "band_gap_with_spin_orbit_eV": 3.66, "dimensions_of_bonding": 3, "is_polar": false, "nearest_neighbours_Å": {"Mn–Cl": 2.47, "Ca–Cl": 2.65, "Tl–Cl": 3.46}, "neighbours": {"Tl1": "12 Cl (6 at 3.56 and 6 at 3.59 Å) [TlCl₁₂ cuboctahedron]", "Tl2": "12 Cl (3 at 3.46, 6 at 3.59 and 3 at 3.83 Å) [TlCl₁₂ cuboctahedron]", "Ca": "6 Cl at 2.65 Å [CaCl₆ octahedron]", "Mn": "6 Cl (3 at 2.47 and 3 at 2.52 Å) [MnCl₆ octahedron]", "Cl1": "2 Mn at 2.52 Å (180° apart) and 4 Tl (2 at 3.46 and 2 at 3.59 Å)", "Cl2": "1 Mn at 2.47 Å, 1 Ca at 2.65 Å and 4 Tl (1 at 3.56, 2 at 3.59 and 1 at 3.83 Å)"}, "lowest_mixture_of_other_formulas": [{"formula": "TlMnCl3", "space_group": "Pnma", "share_of_atoms": 0.667, "formation_energy_eV_per_atom": -1.48, "structure_is_from": "the Materials Project"}, {"formula": "TlCaCl3", "space_group": "Cmcm", "share_of_atoms": 0.333, "formation_energy_eV_per_atom": -2.124, "structure_is_from": "the Materials Project"}], "energy_above_that_mixture_meV_per_atom": 31}, "structure": {"cell": {"a": 7.179, "c": 8.884}, "sites": [["Tl", "1a", 0, 0, 0], ["Tl", "2d", "1/3", "2/3", 0.3125], ["Ca", "1b", 0, 0, 0.5], ["Mn", "2d", "1/3", "2/3", 0.8383], ["Cl", "3e", 0.5, 0, 0], ["Cl", "6i", 0.1705, 0.8295, 0.6781]], "relaxed_in": "r²SCAN+U+rVV10 (U = 1.7 eV on Mn)", "before_relaxation": {"source": "a calculated one from the Alexandria database", "space_group": "P-3m1", "cell": {"a": 7.274, "c": 9.082}, "sites": [["Tl", "1a", 0, 0, 0], ["Tl", "2d", "1/3", "2/3", 0.2903], ["Ca", "1b", 0, 0, 0.5], ["Mn", "2d", "1/3", "2/3", 0.8328], ["Cl", "3e", 0.5, 0, 0], ["Cl", "6i", 0.17, 0.83, 0.6814]]}}, "notes_on_the_results": {"notes": ["Through its 12 Cl, Tl1 shares faces with 6 Tl, 2 Ca and 6 Mn, and corners with 12 Tl. Through its 12 Cl, Tl2 shares faces with 6 Tl, 3 Ca and 5 Mn, and corners with 12 Tl. Through its 6 Cl, Ca shares faces with 8 Tl, and corners with 6 Mn. Through its 6 Cl, Mn shares faces with 8 Tl, and corners with 3 Ca and 3 Mn (Mn–Cl–Mn 180°).", "In rougher runs, whose k-points may differ, another magnetic order lies only 0.3 meV per Mn above the one that is given, and has a gap in r²SCAN+U+rVV10 that is about 0.3 eV narrower.", "Occupations of the d shells' natural orbitals, out of 1 for each spin, with U = 1.7 eV on Mn: Mn, majority 1.00 × 3, 0.99 × 2 and minority 0.10 × 2, 0.03 × 3.", "The band gap is indirect, from A to L. The least direct gap lies at L."]}, "run_times": {"relaxation_and_ground_state": ["The learned potential PET-OMat, first guess at the structure, which DFT may not use (15 atoms): 9 s on 4 vCPUs (Intel Xeon).", "Our DFT code, r²SCAN+U+rVV10 single point, 4 runs (15 atoms, spin-polarised): from 14 s (36 k-points, light settings) to 25 s (48 k-points, light settings) on 4 vCPUs (Intel Xeon), summing to 81 s.", "Our DFT code, r²SCAN+U+rVV10 single point, 6 runs (30 atoms, spin-polarised, light settings): from 6 s to 18 s (both of those: 24 k-points) on 16 vCPUs, summing to 87 s.", "Our DFT code, r²SCAN+U+rVV10 relaxation, 3 runs (15 atoms, spin-polarised): from 20 s (36 k-points, 6 steps) to 32 s (135 k-points, 4 steps) on 16 vCPUs (Intel Xeon), summing to 73 s.", "Our DFT code, r²SCAN+U+rVV10 single point with band energies, 2 runs (15 atoms, 135 k-points, spin-polarised): 7 s (bands at 8 k-points) and 23 s (bands at 26 k-points) on 16 vCPUs.", "Our DFT code, r²SCAN+U+rVV10 single point with band energies (15 atoms, 18 k-points, bands at 8 k-points, spin-polarised): 28 s on 4 vCPUs (Intel Xeon).", "Our DFT code, r²SCAN+U+rVV10+SOC single point with band energies, 2 runs (15 atoms, 18 k-points): 21 s (with a search for the band edges over many further k-points) and 23 s (bands at 8 k-points) on 16 vCPUs.", "Together these used 70 vCPU-minutes."]}}